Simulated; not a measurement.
{"formula": "Cu6InO8Cl", "space_group": "Fm-3m", "property": "plasma frequency and Fermi velocity", "method": {"name": "r²SCAN", "program": "The DFT code and BoltzTraP2 26.3.1", "known_error": "In our tests on 28 metals, its plasma frequencies missed the measured ones by 13% in the median and were mostly too high, most of all in the magnets Fe and FeSn, at 1.7 and 2.6 times the measured."}, "notes": ["BoltzTraP2 interpolated the bands from 171 irreducible k-points. The sums over the Fermi surface are at 300 K, without spin–orbit coupling, averaged over magnetic domains. The plasma frequency is Drude's, unscreened. All electrons are taken to have one mean free path λ, which isn't calculated. Correlations that make electrons heavier are left out.", "These are the figures of the magnetic order that is given, and can change much with that order.", "The remaining notes are on the crystal's structure and ground state.", "Without a U, r²SCAN can turn an insulating oxide or halide with moments into a metal.", "r²SCAN can give a metal moments that are too large, or that the real one lacks, and can choose the wrong order."], "caution": "The crystal's structure or ground state is in some doubt; see the notes after the results.", "values": {"plasma_frequency_eV": 1.4, "rms_fermi_velocity_1e5_m_per_s": 2.62, "resistivity_times_mean_free_path_1e-16_ohm_m2": 69.2, "spin_polarisation_of_current_percent": 99}, "structure": {"cell": {"a": 9.099}, "sites": [["Cu", "24d", 0, 0.25, 0.25], ["In", "4a", 0, 0, 0], ["Cl", "4b", 0.5, 0.5, 0.5], ["O", "32f", 0.1427, 0.1427, 0.1427]], "relaxed_in": "r²SCAN", "starting_structure": "a calculated one from the Materials Project"}, "ground_state": {"method": "r²SCAN", "program": "dft", "energy_above_hull_meV_per_atom": 0, "magnetic_order": "ferrimagnetic", "kind_of_order_is_decided_in_this_method": false}, "notes_on_the_results": {"notes": ["The mean plasma frequency is 1.39 eV for the majority spin and 0.09 eV for the minority spin, which add in squares. In these sums the two spins have 0.12 and 0.00 states per eV and atom. With one relaxation time, the current's spin polarisation is 99%, in favour of the majority spin.", "The remaining notes are on the crystal's structure and ground state.", "The magnetic order is undecided, since the lowest states are too close to rank with confidence.", "In its magnetic order, a distortion strains the crystal by up to 0.5% and shifts atoms by up to 0.03 Å, which is averaged out in the structure that is given."]}, "run_times": {"this_property": ["r²SCAN single point with band energies, 3 runs (16 atoms, 8×8×8 k-mesh, spin-polarised): from 27 s (bands at 71 k-points) to 60 s (bands at 320 k-points) on 16 vCPUs (AMD EPYC), summing to 2.0 min.", "BoltzTraP2, band interpolation and Boltzmann transport, 2 runs (16 atoms, 8 bands): 3 s (71 irreducible k-points) and 4 s (171 irreducible k-points) on 4 vCPUs (AMD EPYC).", "Together these used 33 vCPU-minutes."]}}